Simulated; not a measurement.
{"formula": "(H3O)Ga(H5O2)F5·2H2O", "space_group": "Pc", "property": "spin–orbit splittings at the band edges", "method": {"name": "r²SCAN with spin–orbit coupling", "program": "dft", "known_error": "In our tests on 11 semiconductors with no atom heavier than tellurium, r²SCAN's split-off energies were typically 5% under the measured ones (in Carrier and Wei, arXiv:cond-mat/0403409), while its gaps are usually too narrow, and its spin splittings have had only one test against measurement (Sakano et al., arXiv:1205.3005)."}, "notes": ["The bands, and so the gap, were made self-consistent with spin–orbit coupling, with no atom moved.", "Coordinates of k are in the reciprocal axes of the conventional cell.", "The remaining notes are on the crystal's structure and ground state.", "The gap in r²SCAN+rVV10 is typically 20 to 30% too narrow, by our tests."], "values": {"r²SCAN_gap_without_the_coupling_eV": 6.4, "r²SCAN_gap_with_the_coupling_eV": 6.4, "valence_top_at": "zone-boundary point k = (0.5, 0.5, 0)", "conduction_bottom_at": "Γ", "valence_spin_splitting_meV": 0, "valence_spin_splitting_coefficient_α_eV_Å": "under 0.05", "conduction_spin_splitting_meV": 0, "conduction_spin_splitting_coefficient_α_eV_Å": "under 0.05"}, "structure": {"cell": {"a": 7.812, "b": 3.818, "c": 13.468, "beta": 108.34}, "sites": [["Ga", "2a", -0.0009, 0.0123, -0.0009], ["O", "2a", 0.1474, 0.3904, 0.7833], ["O", "2a", 0.4631, 0.3197, 0.167], ["O", "2a", 0.4977, 0.3601, 0.504], ["O", "2a", 0.5264, 0.314, 0.8242], ["O", "2a", 0.8444, 0.3942, 0.2145], ["H", "2a", 0.1669, 0.2294, 0.7304], ["H", "2a", 0.166, 0.2516, 0.8482], ["H", "2a", 0.3406, 0.2122, 0.1508], ["H", "2a", 0.3926, 0.204, 0.4806], ["H", "2a", 0.4759, 0.451, 0.1043], ["H", "2a", 0.4921, 0.4812, 0.2369], ["H", "2a", 0.5146, 0.4329, 0.8864], ["H", "2a", 0.6059, 0.2122, 0.5228], ["H", "2a", 0.6481, 0.2122, 0.8435], ["H", "2a", 0.8295, 0.2518, 0.1507], ["H", "2a", 0.8305, 0.2322, 0.269], ["H", "2a", 0.9958, 0.5051, 0.2488], ["F", "2a", 0.0015, 0.4849, 0.5007], ["F", "2a", 0.163, 0.0213, 0.1359], ["F", "2a", 0.1989, 0.0236, 0.9494], ["F", "2a", 0.8024, 0.018, 0.0507], ["F", "2a", 0.8407, 0.02, 0.8626]], "relaxed_in": "r²SCAN+rVV10", "starting_structure": "a guess, made by putting other elements into another crystal's structure, and relaxing or resizing it with learned potentials"}, "ground_state": {"method": "r²SCAN+rVV10", "program": "dft", "energy_above_hull_meV_per_atom": 2, "magnetic_order": "none"}, "notes_on_the_results": {"notes": ["Without the coupling, neither edge is a threefold level that lies clear of the other bands, so no split-off energy is given.", "Spins at the valence edge: the band's two branches lie within 1 meV of each other. Near the zone-boundary point k = (0.5, 0.5, 0) they have no splitting that is linear in k, or one with a coefficient under 0.05 eV Å.", "Spins at the conduction edge: the band's two branches lie within 1 meV of each other. Near Γ they have no splitting that is linear in k, or one with a coefficient under 0.05 eV Å."]}, "run_times": {"this_property": ["r²SCAN single point (46 atoms, 24 k-points): 19 s on 4 vCPUs (Intel Xeon).", "r²SCAN single point (46 atoms, 120 k-points): 15 s on 16 vCPUs (AMD EPYC).", "r²SCAN single point with band energies, 2 runs (46 atoms, 24 k-points): 10 s (bands at 10 k-points) and 32 s (bands at 69 k-points) on 16 vCPUs (Intel Xeon).", "r²SCAN+SOC single point with band energies (46 atoms, 24 k-points, with a search for the band edges over many further k-points): 3.2 min on 16 vCPUs (Intel Xeon).", "Together these used 67 vCPU-minutes."]}}